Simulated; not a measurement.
{"formula": "SrCuScS3", "space_group": "Cmcm", "property": "relaxed structure and formation energy", "method": {"name": "r²SCAN", "program": "dft", "known_error": "On compounds other than oxides and halides in our tests, it missed measured formation enthalpies by 0.06 eV per atom and volumes by 1.6% on average. Its competing phases and elements may have used any of our builds. Put on one zero, their energies agreed within 0.13 meV per atom in nine of ten, but about one magnetic run in fifty ended in another state."}, "notes": ["A learned potential took the relaxation's first steps, and DFT finished it. No distortion of lower symmetry was looked for, except any that an order of spins or orbitals brings, so the crystal may be unstable against one.", "The hull is built from a list of measured and predicted phases of these elements, in the same method. Most of those were relaxed by a learned potential and then loosely by DFT, which in a few left the potential's cell as it was.", "In our tests the cohesive energies of 22 transition metals missed by 0.4 eV per atom on average, and a compound carries its elements' errors in proportion.", "A label such as S1 counts that element's sites, in the structure's order.", "Our list of phases has no other structure of this formula, so none was compared.", "r²SCAN puts Cu's and Ag's filled d levels too high, so such a compound's gap is typically 0.6 to 1.1 eV too narrow, and can close."], "values": {"formation_energy_eV_per_atom": -1.863, "energy_above_hull_meV_per_atom": 0, "cohesive_energy_eV_per_atom": 4.96, "band_gap_eV": 1.16, "gap_is_direct": false, "least_direct_gap_eV": 1.33, "density_g_per_cm3": 4.03, "volume_Å3_per_atom": 20.05, "magnetic_order": "none", "dimensions_of_bonding": 3, "is_polar": false, "nearest_neighbours_Å": {"Cu–S": 2.29, "Sc–S": 2.61, "Sr–S": 2.96}, "neighbours": {"Sr": "8 S (2 at 2.96, 4 at 3.09 and 2 at 3.36 Å)", "Cu": "4 S (2 at 2.29 and 2 at 2.32 Å) and 4 Sc at 3.12 Å [CuS₄ tetrahedron]", "Sc": "6 S (2 at 2.61 and 4 at 2.63 Å) and 4 Cu at 3.12 Å [ScS₆ octahedron, angles 86 to 94°]", "S1": "2 Cu at 2.32 Å (111° apart), 2 Sc at 2.61 Å and 2 Sr at 2.96 Å", "S2": "1 Cu at 2.29 Å, 2 Sc at 2.63 Å and 3 Sr (2 at 3.09 and 1 at 3.36 Å)"}, "shortest_distances_of_other_pairs_Å": {"Sr–Cu": 3.46, "Sr–Sr": 3.83, "Cu–Cu": 3.83, "Sc–Sc": 3.83}, "lowest_mixture_of_other_formulas": [{"formula": "CuScS2", "space_group": "P3m1", "share_of_atoms": 0.667, "formation_energy_eV_per_atom": -1.493, "structure_is_from": "the Materials Project"}, {"formula": "SrS", "space_group": "Fm-3m", "share_of_atoms": 0.333, "formation_energy_eV_per_atom": -2.464, "structure_is_from": "the Materials Project"}], "energy_above_that_mixture_meV_per_atom": -46}, "measured": ["Measured: band gap 2.24 eV (powder, diffuse reflectance)."], "structure": {"cell": {"a": 3.827, "b": 12.907, "c": 9.745}, "sites": [["Sr", "4c", 0, 0.2522, 0.25], ["Cu", "4c", 0, 0.5292, 0.25], ["Sc", "4a", 0, 0, 0], ["S", "4c", 0, 0.9276, 0.25], ["S", "8f", 0, 0.3679, 0.5587]], "relaxed_in": "r²SCAN", "before_relaxation": {"source": "a calculated one from the Open Quantum Materials Database", "space_group": "Pnma", "cell": {"a": 9.788, "b": 3.829, "c": 12.919}, "sites": [["Sr", "4c", 0.2374, 0.25, 0.0003], ["Cu", "4c", 0.2626, 0.25, 0.2778], ["Sc", "4c", 0.4845, 0.25, 0.7522], ["S", "4c", 0.0727, 0.25, 0.3834], ["S", "4c", 0.2362, 0.25, 0.6751], ["S", "4c", 0.4548, 0.25, 0.3809]]}}, "notes_on_the_results": {"notes": ["The crystal's relaxation began in space group Pnma with 24 atoms in the primitive cell, and ended within 0.03 Å of the higher symmetry of space group Cmcm.", "Through its 8 S, Sr shares faces with 2 Sr, edges with 4 Sr, 3 Cu and 6 Sc, and corners with 4 Cu and 4 Sc. Through its 4 S, Cu shares edges with 3 Sr and 4 Sc, and corners with 4 Sr and 2 Cu (Cu–S–Cu 111°). Through its 6 S, Sc shares edges with 6 Sr, 4 Cu and 2 Sc, and corners with 4 Sr and 2 Sc (Sc–S–Sc 138°).", "The formation energy is relative to fcc Sr (ferromagnetic in r²SCAN, unlike the real metal; the moments lower that metal by about 8 meV per Sr atom), fcc Cu, hcp Sc (ferromagnetic in r²SCAN, unlike the real metal; the moments lower that metal by about 40 meV per Sc atom) and orthorhombic S₈.", "The relaxed crystal is itself among the listed phases, one from Alexandria.", "No moments survive from a start with parallel spins.", "The band gap is indirect, from Γ to the zone-boundary point k = (0, 1, 0). The least direct gap lies at the zone-boundary point k = (0, 1, 0). Here k is in the reciprocal axes of the conventional cell."]}, "run_times": {"relaxation_and_ground_state": ["The learned potential PET-MAD, first guess at the structure, which DFT may not use (24 atoms): 17 s on 4 vCPUs (AMD EPYC).", "r²SCAN single point, 3 runs: from 13 s (12 atoms, 48 k-points, spin-polarised) to 38 s (24 atoms, 20 k-points, spin-polarised) on 4 vCPUs, summing to 68 s.", "r²SCAN relaxation, 3 runs (24 atoms): from 8 s (20 k-points, 3 steps) to 15 s (20 k-points, 6 steps) on 16 vCPUs (AMD EPYC), summing to 37 s.", "r²SCAN relaxation (12 atoms, 48 k-points, 2 steps): 14 s on 4 vCPUs (Intel Xeon).", "r²SCAN single point with band energies (12 atoms, 48 k-points, bands at 82 k-points): 10 s on 16 vCPUs (AMD EPYC).", "r²SCAN single point with band energies (12 atoms, 48 k-points, bands at 16 k-points): 19 s on 4 vCPUs (Intel Xeon).", "Together these used 20 vCPU-minutes."]}}